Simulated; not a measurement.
{"formula": "LiCaYBr6", "space_group": "P-31c", "property": "point defect", "of": {"defect": "Y on Ca's site"}, "method": {"name": "r²SCAN+rVV10 supercell at one k-point, searched from several starting structures in PBEsol, corrected for its size, and set against HSE06's band edges", "program": "VASP 6.6.1, with our DFT code for the band edges and the permittivity, and pydefect 0.10.1 for the correction"}, "notes": ["Charges from +1 to −1 were calculated, in a supercell of 54 atoms whose images lie 12.0 Å apart. There, at one mean-value k-point, away from Γ, VASP relaxed ten defect structures with PBEsol, and then, with r²SCAN+rVV10, the best at each charge that the defect held. A relaxation stops, often at its first step in the second functional, once it is predicted to gain under 4 meV more in the first or 8 meV in the second, and that gain is counted. One that runs out of steps may have up to 50 meV left. The size correction (after Kumagai and Oba) uses a static permittivity of 8.3 to 8.7 by axis.", "Only the nearest neighbours are listed, so longer bonds may be left out. Where Y has a partly filled d shell, its levels are less sure, since r²SCAN misplaces such a shell. HSE06 often makes so wide a gap too narrow, by a few tenths of an eV or, in the widest, by over 2 eV, so levels may lie further from one edge or both than is given, and one just inside the true gap may be missed. The edges' error also passes into the formation energies of charged states, and of those with a shallow or localised carrier.", "The remaining notes are on the crystal's structure and ground state.", "The gap of a halide in r²SCAN+rVV10 is typically 25 to 35% too narrow, by our tests."], "caution": "Some of these results are doubtful; see the notes after them.", "values": {"host_band_gap_eV": 5.22, "stable_charges": [1, 0], "further_charges_may_be_stable": true, "transition_levels": [{"charges": "+1/0", "above_valence_band_eV": null, "below_conduction_band_eV": null}], "formation_energy_with_fermi_level_at_valence_band_top_eV": {"+1": -3.58, "0": null, "-1": 5.87}, "formation_energy_with_fermi_level_in_mid_gap_eV": -0.97, "growth_for_these_energies": {"favours_the_defect": "most", "chemical_potentials_from_elements_at_0_K_eV": {"Y": -0.52, "Ca": -1.56}, "in_equilibrium_with": ["the phases into which the crystal would decompose, in its place", "solid CaBr₂ from Alexandria", "solid YBr₃ (structure by analogy)", "solid Y₂Br₅ (structure by analogy)"]}, "opposite_growth": {"chemical_potentials_from_elements_at_0_K_eV": {"Y": -5.29, "Ca": -4.74}, "in_equilibrium_with": ["the phases into which the crystal would decompose, in its place", "Br₂ gas at 1000 K and 1 bar", "solid CaBr₂ from Alexandria", "solid YBr₃ (structure by analogy)"], "adds_to_formation_energy_eV": 1.59}, "unpaired_electrons": {"+1": 0, "0": 1}}, "structure": {"cell": {"a": 6.932, "c": 12.756}, "sites": [["Li", "2c", "1/3", "2/3", 0.25], ["Ca", "2b", 0, 0, 0], ["Y", "2d", "2/3", "1/3", 0.25], ["Br", "12i", 0.0074, 0.3499, 0.127]], "relaxed_in": "r²SCAN+rVV10", "starting_structure": "a calculated one from the Alexandria database"}, "ground_state": {"method": "r²SCAN+rVV10", "program": "our DFT code", "energy_above_hull_meV_per_atom": 9, "magnetic_order": "none"}, "notes_on_the_results": {"notes": ["Aligned by the mean electrostatic potential, HSE06's valence-band top lies 0.45 eV below r²SCAN+rVV10's, and its conduction-band bottom 0.31 eV above r²SCAN+rVV10's, whose gap is 4.46 eV with the supercell's settings. Unless it is said below, a deep level stays put while those edges move, so its depth changes by that edge's shift.", "It isn't known whether the defect can turn negative.", "At a charge of +1, it has 6 Br at 2.80 Å, where Ca had 6 Br at 2.90 Å. At a charge of 0 the defect has the localised electron. 84% of its orbital is on one Y. The Y's 6 bonds to Br, of 2.80 Å, lengthen by between 0.08 and 0.11 Å.", "These energies put the crystal 9 meV per atom above its competing phases of other formulas, which is within the functional's error, so it is taken as level with them, which narrows the chemical potentials' range or fixes them.", "The following capture's numbers are only for information, and aren't settled, since the energy of one of its two charges isn't. At a charge of 0 the defect can capture a hole from the valence-band top, which frees 4.03 eV. The atoms then move, by 3.1 amu^½ Å in mass-weighted distance, and give 0.61 eV to phonons, so the emission peaks at 3.42 eV. Of that relaxation, 0.31 eV is the correction for the cell's size, mostly for the ions' polarisation beyond it. The motion and its forces are only those within the cell. By the forces that set off that motion, the phonons' mean energy is 26 meV, and so the Huang–Rhys factor is 24. That makes the band 0.30 eV wide at half its height in the cold, and 0.44 eV at 300 K. The two states' parabolas cross 4.8 eV up, which is the classical barrier to capture without light. Any error in HSE06's gap passes into these energies.", "At a charge of 0 the electron settles deeply on Y, whose empty d levels r²SCAN may put far too low, so that charge's energy and levels aren't settled.", "These numbers aren't settled, and are only for information. With the Fermi level at the valence-band top, the formation energy came out at 0.45 eV at a charge of 0. A localised carrier's energy is from an orbital of the distorted cell without it, and moves with its band edge from r²SCAN to HSE06. Counted from the valence-band top, the runs put the level (+1/0) at 4.03 eV.", "Br₂ is taken as no richer than at 1000 K and 1 bar, and all else is at 0 K. With the Fermi level less than 3.58 eV above the valence-band top its energy is below zero, so it would form until it had pushed the Fermi level back."], "on_the_method": {"known_error": "This sort of defect wasn't checked systematically, but donors' levels deeper than 0.1 eV were 0.4 eV from measured ones on average, and anion vacancies' 0.6 eV; formation energies were 0.5 eV off for Schottky and Frenkel pairs, nearly all in halides, and a like calculation of neutral oxygen vacancies was 0.8 eV off."}}, "run_times": {"this_property": ["Our DFT code, r²SCAN single point, 2 runs (18 atoms): 13 s (32 k-points) and 17 s (75 k-points) on 4 vCPUs (Intel Xeon).", "Our DFT code, r²SCAN single point with band energies (18 atoms, 32 k-points, bands at 25 k-points): 7 s on 16 vCPUs (Intel Xeon).", "Our DFT code, r²SCAN single point with band energies, 2 runs (18 atoms): 18 s (48 k-points, bands at 4 k-points) and 19 s (32 k-points, bands at 9 k-points) on 4 vCPUs (Intel Xeon).", "Our DFT code, HSE06 single point (18 atoms, 12 k-points): 29 s on 16 vCPUs (Intel Xeon).", "Our DFT code, r²SCAN DFPT Γ-point phonons, permittivity and Born charges with their ground state (18 atoms, 32 k-points, further k-points of its own for the field's response): 39 s on 16 vCPUs (Intel Xeon).", "pydefect, finite-size charge corrections, 15 runs: 2 to 5 s each on 4 vCPUs (Intel Xeon), summing to 44 s.", "Its runs, timed or not, include those on the perfect crystal, and any on an element, but not those behind its hull of competing phases."]}}